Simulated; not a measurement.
{"formula": "PuAl3", "space_group": "Pm-3m", "property": "relaxed structure and formation energy", "method": {"name": "r²SCAN", "program": "dft", "known_error": "On compounds of Pa to Cm in our tests, with or without rVV10, it missed over 50 measured formation enthalpies by 0.07 to 0.08 eV per atom and 147 volumes by 2.2% on average. Its competing phases and elements may have used any of our builds."}, "notes": ["A learned potential took the relaxation's first steps, and DFT finished it. No distortion of lower symmetry was looked for, except any that an order of spins or orbitals brings, so the crystal may be unstable against one.", "In our tests the cohesive energies of Th to Cm missed by up to 1 eV per atom.", "The density takes Pu's mass number as 244.", "The states at the Fermi level are averaged over about 0.1 eV.", "The formation energy is relative to distorted δ-Pu (not its usual form, antiferromagnetic in r²SCAN, unlike the real metal) and fcc Al.", "A real form can lie above another if it is made at high pressure or temperature. DFT can also misrank two forms, as r²SCAN puts rutile above anatase, and hcp Co above bcc.", "A partly filled 5f shell has several states in r²SCAN, and a calculation can end in one that is up to 0.1 eV per atom above the lowest, with another gap and another ranking of the magnetic orders. In our tests, r²SCAN's volumes for metals with moments on plutonium ran from 6% too small to 10% too large.", "The moments on plutonium are the spins alone, without the orbital moment, which opposes the spin and is usually as large or larger. The real moments on plutonium, and their order, may be quite different, and in many such metals they vanish. With five 5f electrons plutonium's real moment is about 1 μB at most, and with six it is zero, so a larger spin here doesn't mean a larger real moment.", "Plutonium has no stable isotope, so this crystal is radioactive.", "DFT can miss strong correlation in the 5f bands of plutonium, so the real states at the Fermi level may be quite different.", "r²SCAN can give a metal moments that are too large, or that the real one lacks, and can choose the wrong order."], "caution": "Some of these results are doubtful; see the notes after them.", "structure": {"cell": {"a": 4.257}, "sites": [["Pu", "1a", 0, 0, 0], ["Al", "3c", 0, 0.5, 0.5]], "relaxed_in": "r²SCAN", "before_relaxation": {"source": "a calculated one from the Materials Project", "space_group": "Pm-3m", "cell": {"a": 4.254}, "sites": [["Pu", "1a", 0, 0, 0], ["Al", "3c", 0, 0.5, 0.5]]}}, "values": {"formation_energy_eV_per_atom": -0.362, "energy_above_hull_meV_per_atom": 24, "cohesive_energy_eV_per_atom": 3.87, "band_gap_eV": 0.0, "states_at_fermi_level_per_eV_per_atom": 0.8, "unenhanced_sommerfeld_coefficient_mJ_per_K2_per_mol_of_atoms": 1.89, "density_g_per_cm3": 7.0, "volume_Å3_per_atom": 19.29, "magnetic_order": "antiferromagnetic", "kind_of_order_is_decided_in_this_method": true, "net_moment_μB_per_formula_unit": 0.0, "formation_energy_with_spin_orbit_eV_per_atom": -0.381, "band_gap_with_spin_orbit_eV": 0.0, "states_at_fermi_level_with_spin_orbit_per_eV_per_atom": 0.97, "dimensions_of_bonding": 3, "is_polar": false, "nearest_neighbours_Å": {"Pu–Al": 3.01}, "neighbours": {"Pu": "12 Al at 3.01 Å [cuboctahedron]", "Al": "4 Pu at 3.01 Å and 8 Al at 3.01 Å [cuboctahedron]"}, "lowest_mixture_of_other_formulas": [{"formula": "Pu3Al11", "space_group": "Immm", "share_of_atoms": 0.7, "formation_energy_eV_per_atom": -0.346, "structure_is_by_analogy": true}, {"formula": "PuAl2", "space_group": "Fd-3m", "share_of_atoms": 0.3, "formation_energy_eV_per_atom": -0.478, "structure_is_from": "the Materials Project"}], "energy_above_that_mixture_meV_per_atom": 24}, "measured": ["Measured: density 6.862 g/cm³ (cubic, form stable above 1483 K, X-ray density).", "Measured on Al3Pu (phase not stated): formation enthalpy -180.8 kJ/mol."], "notes_on_the_results": {"notes": ["The values with spin–orbit coupling rest on a further run, with no atom moved and the spins started along c. All the others leave it out. With Pa to Cm we haven't tested the coupling's effect on the formation energy against measurement, and it can differ much between functionals and between programs. The coupling's change in the states at the Fermi level is only rough, above all near a band's edge, since its tetrahedra aren't corrected for the bands' curvature.", "The hull is built from a list of measured and predicted phases of these elements, in the same method. Most of those were relaxed by a learned potential and then loosely by DFT, which in a few left the potential's cell as it was. Where a further search of such a phase's structure and magnetic order ended lower and lowers the hull, that result counts.", "Another structure of this formula, one from the Materials Project in space group P6_3/mmc, lies 20 meV per atom below the crystal. That structure has a formation energy of −0.382 eV per atom and 19.3 Å³ per atom, and is listed with 8 atoms in its primitive cell. On its own mesh of k-points, that structure's gap is zero in r²SCAN.", "The relaxed crystal is itself among the listed phases, one from the Materials Project, and the Materials Project or the COD lists a sample in its space group.", "In its magnetic order, a distortion strains the crystal by up to 1.1%, which is averaged out in the structure that is given.", "Spin–orbit coupling's change in the states at the Fermi level is so large that it may come from a sharp peak in the density of states, and is then unreliable."]}, "run_times": {"relaxation_and_ground_state": ["The learned potential PET-OMat, first guess at the structure, which DFT may not use (4 atoms): 7 s on 4 vCPUs (Intel Xeon).", "r²SCAN single point, 9 runs (spin-polarised): from 4 s (4 atoms, 432 k-points, light settings) to 59 s (8 atoms, 588 k-points) on 4 vCPUs, summing to 3.3 min.", "r²SCAN relaxation, 4 runs (spin-polarised): from 13 s (4 atoms, 500 k-points, 5 steps) to 63 s (8 atoms, 216 k-points, 5 steps) on 16 vCPUs (AMD EPYC), summing to 2.3 min.", "r²SCAN single point with band energies (8 atoms, 588 k-points, bands at 140 k-points, spin-polarised): 22 s on 16 vCPUs (AMD EPYC).", "r²SCAN single point with density of states (8 atoms, 175 k-points, 1,400-point k-mesh for the density of states, spin-polarised): 14 s on 16 vCPUs (AMD EPYC).", "r²SCAN+SOC single point with density of states (8 atoms, 175 k-points, 1,400-point k-mesh for the density of states): 82 s on 16 vCPUs (AMD EPYC).", "Together these used 82 vCPU-minutes."]}}